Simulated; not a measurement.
{"formula": "Pd13Cu3", "space_group": "Amm2", "property": "relaxed structure and formation energy", "method": {"name": "r²SCAN", "program": "dft", "known_error": "On alloys and other crystals with few anions or none in our tests, it missed measured formation enthalpies by 0.05 eV per atom and volumes by 1.5% on average. Its competing phases and elements may have used any of our builds. Put on one zero, their energies agreed within 0.13 meV per atom in nine of ten, but about one magnetic run in fifty ended in another state."}, "notes": ["A learned potential took the relaxation's first steps, and DFT finished it. No distortion of lower symmetry was looked for, except any that an order of spins or orbitals brings, so the crystal may be unstable against one.", "The hull is built from a list of measured and predicted phases of these elements, in the same method. Most of those were relaxed by a learned potential and then loosely by DFT, which in a few left the potential's cell as it was.", "In our tests the cohesive energies of 22 transition metals missed by 0.4 eV per atom on average, and a compound carries its elements' errors in proportion.", "The states at the Fermi level are averaged over about 0.1 eV.", "A label such as Pd1 counts that element's sites, in the structure's order.", "The formation energy is relative to fcc Pd (ferromagnetic in r²SCAN, unlike the real metal; the moments lower that metal by about 10 meV per Pd atom) and fcc Cu.", "Our list of phases has no other structure of this formula, so none was compared."], "caution": "Some of these results are doubtful; see the notes after them.", "values": {"formation_energy_eV_per_atom": -0.034, "energy_above_hull_meV_per_atom": 12, "cohesive_energy_eV_per_atom": 4.1, "band_gap_eV": 0.0, "states_at_fermi_level_per_eV_per_atom": 1.27, "unenhanced_sommerfeld_coefficient_mJ_per_K2_per_mol_of_atoms": 2.99, "density_g_per_cm3": 11.37, "volume_Å3_per_atom": 14.37, "magnetic_order": "ferromagnetic", "kind_of_order_is_decided_in_this_method": false, "net_moment_μB_per_formula_unit": 2.91, "dimensions_of_bonding": 3, "is_polar": true, "nearest_neighbours_Å": {"Pd–Cu": 2.67, "Pd–Pd": 2.68}, "neighbours": {"Pd1, Pd2 and Pd5": "10 Pd at 2.70 to 2.79 Å and 2 Cu at 2.70 to 2.72 Å [cuboctahedron]", "Pd3": "10 Pd at 2.68 to 2.79 Å and 2 Cu at 2.71 Å [cuboctahedron]", "Pd4": "1 Cu at 2.69 Å and 11 Pd at 2.71 to 2.79 Å [cuboctahedron]", "Pd6": "4 Cu (3 at 2.67 and 1 at 2.80 Å) and 8 Pd at 2.68 to 2.79 Å [cuboctahedron]", "Pd7": "3 Cu (1 at 2.69, 1 at 2.71 and 1 at 2.76 Å) and 9 Pd at 2.69 to 2.76 Å [cuboctahedron]", "Cu1": "10 Pd (2 at 2.67, 6 at 2.69 and 2 at 2.80 Å) and 2 Cu at 2.71 Å [cuboctahedron]", "Cu2": "11 Pd at 2.67 to 2.76 Å and 1 Cu at 2.71 Å [cuboctahedron]"}, "lowest_mixture_of_other_formulas": [{"formula": "Pd", "share_of_atoms": 0.625}, {"formula": "PdCu", "space_group": "Pm-3m", "share_of_atoms": 0.375, "formation_energy_eV_per_atom": -0.124, "structure_is_from": "the Materials Project"}], "energy_above_that_mixture_meV_per_atom": 12}, "structure": {"cell": {"a": 7.697, "b": 7.722, "c": 7.737}, "sites": [["Pd", "2a", 0, 0, 0.0004], ["Pd", "2a", 0, 0, 0.4924], ["Pd", "2b", 0.5, 0, 0.0001], ["Pd", "4c", 0.2555, 0, 0.7442], ["Pd", "4d", 0, 0.2475, 0.2459], ["Pd", "4e", 0.5, 0.2412, 0.2492], ["Pd", "8f", 0.2536, 0.2473, 0.4963], ["Cu", "2b", 0.5, 0, 0.496], ["Cu", "4c", 0.2508, 0, 0.2477]], "relaxed_in": "r²SCAN", "before_relaxation": {"source": "a calculated one from the Alexandria database", "space_group": "Amm2", "cell": {"a": 7.777, "b": 7.823, "c": 7.837}, "sites": [["Pd", "2a", 0, 0, 0.0001], ["Pd", "2a", 0, 0, 0.4927], ["Pd", "2b", 0.5, 0, 0], ["Pd", "4c", 0.255, 0, 0.7442], ["Pd", "4d", 0, 0.2473, 0.2461], ["Pd", "4e", 0.5, 0.242, 0.2487], ["Pd", "8f", 0.2533, 0.2476, 0.4963], ["Cu", "2b", 0.5, 0, 0.4958], ["Cu", "4c", 0.2507, 0, 0.2478]]}}, "notes_on_the_results": {"notes": ["The relaxed crystal is itself among the listed phases, one from Alexandria.", "The magnetic order is undecided, since the lowest states are too close to rank with confidence. DFT often gives a metal weak moments that the real one lacks, so this one's may not be real."]}, "run_times": {"relaxation_and_ground_state": ["The learned potential PET-MAD, first guess at the structure, which DFT may not use (16 atoms): 19 s on 4 vCPUs (AMD EPYC).", "r²SCAN single point, 2 runs (16 atoms): 41 s (36 k-points, spin-polarised) and 50 s (192 k-points, light settings) on 4 vCPUs (Intel Xeon).", "r²SCAN single point, 11 runs (16 atoms): from 13 s (192 k-points, spin-polarised, light settings) to 54 s (392 k-points, spin-polarised) on 16 vCPUs, summing to 5.8 min.", "r²SCAN relaxation (16 atoms, 192 k-points, spin-polarised, 4 steps): 66 s on 16 vCPUs (Intel Xeon).", "r²SCAN single point with band energies (16 atoms, 392 k-points, bands at 154 k-points, spin-polarised): 53 s on 16 vCPUs (AMD EPYC).", "Together these used 2.2 vCPU-hours."]}}